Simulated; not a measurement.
{"formula": "Ca4AsNTe", "space_group": "Cmcm", "property": "lattice thermal conductivity", "of": {"temperature_K": 300}, "method": {"name": "the phonons' Boltzmann equation with three-phonon, four-phonon and isotope scattering, and wave-like tunnelling between branches, on forces from r²SCAN+rVV10", "program": "The DFT code, phono3py 4.13 and FourPhonon 1.3, with our own scripts for the force constants", "known_error": "In our test of r²SCAN near 300 K on 7 crystals with such strongly damped phonons, it was typically a factor of 1.4 from the measured value, and mostly too low."}, "notes": ["The crystal is taken as perfectly ordered, and any mixing of its elements on one kind of site, as in a solid solution, would usually lower the conductivity, and greatly if their masses differ widely.", "The conductivity is a mean over directions, for the perfect lattice as it is at 0 K, whether or not that survives to this temperature.", "The force constants were fitted to the forces in 100 randomly displaced supercells, with Born charges found by perturbation theory with r²SCAN.", "The strongest bonds set the cubic forces' share, which says little of a loosely held atom.", "The carriers' medians are weighted by the heat that each mode carries, and that of the free path needn't be the product of the other two. These medians follow whichever modes still carry the heat, so more scattering can raise them.", "The carriers' speed along a direction is only its part that way, and the figures that name no direction are of the mean.", "Branches are counted from the lowest at each wavevector.", "The phonons' mesh has 486 wavevectors, and a listed mode's share of the heat is that of all its equivalent wavevectors together. The modes nearest Γ also stand for the longer waves that the mesh misses, so their shares, and those of the lowest frequencies, depend on the mesh. The four-phonon rates are sampled at random, so the lifetime and share of a mode that is scattered mostly that way can be far off.", "Tunnelling between branches is in the conductivity, and is left out of the shares of the heat and of the medians.", "An element's sites are numbered in the order in which the structure lists them.", "Wavevectors q are in the reciprocal axes of the conventional cell. After ≡ comes the shortest equivalent one.", "The values leave out spin–orbit coupling.", "The remaining notes are on the crystal's structure and ground state.", "Without spin–orbit coupling, a narrow gap in r²SCAN+rVV10 of a compound of Sb, Te, Hg or Tl can be too wide as well as too narrow."], "caution": "Some of these results are doubtful; see the notes after them.", "values": {"conductivity_W_per_m_K": 1.8, "conductivity_by_axis_W_per_m_K": {"a": 2.1, "b": 1.0, "c": 2.2}, "isotopically_pure_conductivity_W_per_m_K": 1.8, "conductivity_in_100_nm_grains_W_per_m_K": 1.4, "conductivity_by_axis_within_one_100_nm_grain_W_per_m_K": {"a": 1.6, "b": 0.74, "c": 1.8}, "frequency_below_which_heat_is_carried_in_100_nm_grains_cm-1": {"50%": 79, "90%": 443}, "percent_of_heat_by_the_lowest_three_branches_in_100_nm_grains": 46, "lattice_thermal_diffusivity_mm2_per_s": 1.1, "isochoric_heat_capacity_MJ_per_m3_K": 1.56, "heat_carriers": {"median_free_path_nm": 15, "median_speed_km_per_s": 2.8, "median_lifetime_ps": 4.8, "percent_of_heat_capacity_that_carries_half_the_heat": 0.66}, "heat_carriers_along_the_best_direction": {"median_speed_km_per_s": 2.3, "median_lifetime_ps": 3.7, "percent_of_heat_capacity_that_carries_half_the_heat": 0.69}, "heat_carriers_along_the_worst_direction": {"median_speed_km_per_s": 2.3, "median_lifetime_ps": 7.3, "percent_of_heat_capacity_that_carries_half_the_heat": 0.16}, "frequency_below_which_heat_is_carried_cm-1": {"50%": 45, "90%": 378}, "percent_of_heat_by_frequency_cm-1": {"0 to 50": 52, "50 to 100": 14, "100 to 150": 6, "150 to 200": 5, "200 to 250": 5, "250 to 300": 3, "300 to 350": 4, "350 to 400": 2, "400 to 450": 3, "450 to 500": 6}, "percent_of_heat_by_branch": {"1": 24, "2": 23, "3": 13, "4": 1, "5": 2, "6": 1, "7 to 42": 36}, "modes_that_carry_the_most_heat": [{"branch": 2, "at": "q = (0, 1/3, 0)", "equivalent_wavevectors": 2, "frequency_cm-1": 20, "speed_km_per_s": 2.6, "lifetime_ps": 77, "percent_of_heat": 3.9}, {"branch": 1, "at": "q = (1/9, 0, 0)", "equivalent_wavevectors": 2, "frequency_cm-1": 16, "speed_km_per_s": 2.8, "lifetime_ps": 88, "percent_of_heat": 3.6}, {"branch": 1, "at": "q = (0, 1/3, 1/9)", "equivalent_wavevectors": 4, "frequency_cm-1": 29, "speed_km_per_s": 3.1, "lifetime_ps": 29, "percent_of_heat": 3.2}, {"branch": 2, "at": "q = (0, 0, 1/9)", "equivalent_wavevectors": 2, "frequency_cm-1": 21, "speed_km_per_s": 3.6, "lifetime_ps": 46, "percent_of_heat": 3.2}, {"branch": 1, "at": "q = (0, 0, 1/9)", "equivalent_wavevectors": 2, "frequency_cm-1": 16, "speed_km_per_s": 2.8, "lifetime_ps": 76, "percent_of_heat": 3.1}, {"branch": 2, "at": "q = (1/9, 0, 0)", "equivalent_wavevectors": 2, "frequency_cm-1": 21, "speed_km_per_s": 3.6, "lifetime_ps": 45, "percent_of_heat": 3.1}, {"branch": 3, "at": "q = (1/9, 0, 1/9)", "equivalent_wavevectors": 4, "frequency_cm-1": 43, "speed_km_per_s": 5.0, "lifetime_ps": 12, "percent_of_heat": 2.8}, {"branch": 1, "at": "q = (1/9, 0, 1/9)", "equivalent_wavevectors": 4, "frequency_cm-1": 22, "speed_km_per_s": 2.8, "lifetime_ps": 34, "percent_of_heat": 2.7}], "heat_capacity_weighted_anharmonic_linewidth_percent_of_frequency": 4.4, "that_linewidth_without_four_phonon_scattering_percent": 2.8, "cubic_forces_at_classical_thermal_displacements_percent_of_harmonic": 16, "four_phonon_percent_of_heat_carrying_phonons_scattering": 18, "tunnelling_percent_of_conductivity": 13}, "structure": {"cell": {"a": 6.635, "b": 15.467, "c": 6.642}, "sites": [["Ca", "4c", 0, 0.0831, 0.25], ["Ca", "4c", 0, 0.4031, 0.25], ["Ca", "8d", 0.25, 0.25, 0], ["As", "4c", 0, 0.8872, 0.25], ["N", "4c", 0, 0.2505, 0.25], ["Te", "4c", 0, 0.6042, 0.25]], "relaxed_in": "r²SCAN+rVV10", "starting_structure": "a calculated one from the Alexandria database"}, "ground_state": {"method": "r²SCAN+rVV10", "program": "dft", "energy_above_hull_meV_per_atom": 8, "magnetic_order": "none"}, "notes_on_the_results": {"notes": ["The conductivity would be 34% higher without four-phonon scattering, and 2% lower in the relaxation-time approximation.", "Our own correction for the longest sound waves, which phono3py's mesh samples poorly, gives 13% of the conductivity.", "The grains' walls are taken to scatter every phonon. The conductivity in grains includes 0.23 W/(m K) of tunnelling, which was calculated again with the walls' scattering added to the modes' widths. The values by axis within one grain include tunnelling.", "Tunnelling isn't calculated again for the mean values without four-phonon scattering and with one isotope of each element, but is held at 0.23 W/(m K).", "By the fitted force constants, the lowest optical mode at Γ is 51 cm⁻¹, moving the atoms mostly along c, with 88% of its kinetic energy on Ca (65% on Ca1 and 18% on Ca3) and 12% on As; and the lowest mode of the waves that double the cell, at the zone-boundary point q = (1, 0, 0) ≡ (0, 1, 0), is 37 cm⁻¹, moving the atoms mostly along c, with 38% of its kinetic energy on Ca (24% on Ca3 and 14% on Ca2), 34% on Te and 25% on As. Under 40 cm⁻¹ the fit can be off by tens of cm⁻¹, and can hide a weak instability. A mode can be low because its atoms are heavy, so these shares needn't show which atom is held most loosely.", "At 300 K its phonons are strongly damped. Heat then also shifts their frequencies, which is left out, and can change the value by a third or more.", "A separate calculation of its harmonic spectrum, by frozen waves, found no imaginary mode at its own wavevectors."]}, "run_times": {"this_property": ["Drawing of randomly displaced supercells: 2 s on 4 vCPUs (AMD EPYC).", "r²SCAN+rVV10 single point, 104 runs: from 10 s (42 atoms, 2×2×2 k-mesh) to 50 s (70 atoms, 12 k-points) on 16 vCPUs (AMD EPYC), summing to 35 min.", "r²SCAN DFPT permittivity and Born charges with their ground state (14 atoms, 72 k-points, 6×6×6 k-mesh for the density and further k-points of its own for the field's response): 90 s on 16 vCPUs (AMD EPYC).", "phono3py and FourPhonon, phonon Boltzmann transport with three-phonon scattering and randomly sampled four-phonon processes, after a fit of force constants to given forces (14 atoms, 486 three-phonon q-points): 4.0 min on 16 vCPUs (AMD EPYC).", "Together these used 11 vCPU-hours."]}}